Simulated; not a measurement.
{"formula": "Eu(SeO3)Cl", "space_group": "Pnma", "property": "electric field gradients and quadrupole couplings", "method": {"name": "r²SCAN", "program": "dft", "known_error": "In our tests on 74 crystals, none a known magnet or with a U, 83 quadrupole couplings lay typically 10% from the measured ones, but small ones can be far off, and in four salts with nearly degenerate d orbitals Fe's Mössbauer splittings were mostly 1.6 to 3 times too large."}, "notes": ["The gradients are for atoms at rest. Vzz is the tensor's principal value of largest size. A coupling is the size of eQVzz/h, for the isotope's tabulated quadrupole moment Q (Stone, IAEA, INDC(NDS)-0833, 2021). A site's number counts its element's sites in the structure's order.", "Spin–orbit coupling is left out, which can move the gradients at and beside Eu. In our tests it moved some heavy elements' by next to nothing, and Bi's in Bi₂Se₃ by over half.", "The gradients are those of the magnetic state, whose order, uneven filling of the orbitals or slight distortion can give a site a gradient or an asymmetry that the structure's symmetry forbids. Where it makes a site's atoms differ, the largest is given. An NQR line leaves out the hyperfine field of that order, which would split it.", "The remaining notes are on the crystal's structure and ground state.", "r²SCAN puts Eu's filled 4f levels too high, which narrows the gap of a compound of divalent Eu or closes it, and its volume can be 5% too small. It also binds trivalent Eu too weakly, by about 0.6 eV for each Eu atom beyond its usual error, in our test against measurement.", "Beside the open 4f shell of trivalent Ce, Eu or Yb, the gap in r²SCAN usually opens at the 4f levels, and was 4 to 8 times too narrow in our tests on five oxides.", "r²SCAN can choose the wrong magnetic order, or give one to a crystal that really has none."], "caution": "The crystal's structure or ground state is in some doubt; see the notes after the results.", "structure": {"cell": {"a": 7.311, "b": 7.104, "c": 8.96}, "sites": [["Eu", "4c", 0.1107, 0.25, 0.0402], ["Se", "4c", 0.2139, 0.25, 0.6345], ["Cl", "4c", 0.453, 0.25, 0.1794], ["O", "4c", 0.2567, 0.25, 0.8186], ["O", "8d", 0.1422, 0.5754, 0.0715]], "relaxed_in": "r²SCAN", "starting_structure": "a calculated one from the Materials Project"}, "values": {"sites": {"Eu": {"Vzz_1e21_V_per_m2": null}, "Se": {"Vzz_1e21_V_per_m2": -35.5, "asymmetry": 0.15}, "Cl": {"Vzz_1e21_V_per_m2": 4.94, "asymmetry": 0.42, "Vzz_axis": "at 15° to its shortest bond (to Eu)", "isotope": "35Cl", "quadrupole_coupling_size_MHz": 9.76, "highest_NQR_line_MHz": 5.02}, "O1": {"Vzz_1e21_V_per_m2": 12.8, "asymmetry": 0.05, "isotope": "17O", "quadrupole_coupling_size_MHz": 7.93, "highest_NQR_line_MHz": 2.38}, "O2": {"Vzz_1e21_V_per_m2": 13.3, "asymmetry": 0.09, "isotope": "17O", "quadrupole_coupling_size_MHz": 8.25, "highest_NQR_line_MHz": 2.47}}}, "ground_state": {"method": "r²SCAN", "program": "dft", "energy_above_hull_meV_per_atom": 0, "magnetic_order": "antiferromagnetic", "kind_of_order_is_decided_in_this_method": false}, "notes_on_the_results": {"notes": ["In 10²¹ V/m², Vzz comes out as −10.1 (asymmetry 0.50) at Eu. That isn't given as a value, since the f shell isn't half full, and this calculation can't be relied on for which of its orbitals are filled.", "By Löwdin's projections, Cl's p orbital along the axis of Vzz holds 1.76 electrons, and the two across it 1.86 each on average. These counts move charge from anions to cations, so they compare only between sites with like neighbours, and to about 0.03 electron. In our tests an imbalance of under 0.2 electron followed the gradient poorly.", "The remaining notes are on the crystal's structure and ground state.", "Its Eu has a moment of about 6 μB, which marks it as trivalent, or nearly so. The real trivalent ion has no moment in its ground state, since its orbital moment, which is left out here, cancels its spin. r²SCAN also puts its one empty majority-spin 4f level at or just above the Fermi level, which closes any real gap or makes it far too narrow.", "The magnetic order is undecided, since the states that were compared may fill their orbitals differently.", "In its magnetic order, a distortion strains the crystal by up to 0.4% and shifts atoms by up to 0.03 Å, which is averaged out in the structure that is given."]}, "run_times": {"this_property": ["r²SCAN single point with electric field gradients (48 atoms, 54 k-points, spin-polarised): 1.9 min on 16 vCPUs (AMD EPYC).", "r²SCAN single point (48 atoms, 54 k-points, spin-polarised): 2.3 min on 16 vCPUs (AMD EPYC).", "Together these used 66 vCPU-minutes."]}}